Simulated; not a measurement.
{"formula": "RaMnO2", "space_group": "P3_121", "property": "refractive index and optical absorption", "method": {"name": "r²SCAN+U by independent particles, moved to HSE06's gap, without excitons, local fields, phonons or spin–orbit coupling", "program": "dft", "known_error": "We have no test on magnets, and in our tests on 54 other crystals with direct gaps over 1.2 eV, it missed the refractive index measured below the gap by 3% on average."}, "notes": ["In a magnet one shift for all transitions is crude, and those within an ion's own shell, which colour many such crystals, are missing.", "The onsets share the error of HSE06's gap. In our tests on 44 magnetic insulators of 3d metals, HSE06 missed the measured gap, mostly an edge of absorption, by 0.7 eV on average, and was usually too wide.", "The remaining notes are on the crystal's structure and ground state.", "Nearly all the compounds of Ra from which the hull is built are copies of like elements' compounds, so a missing competing phase is likelier than usual.", "In our tests on oxides of divalent Mn or Ni, the gap in r²SCAN with a U was mostly too narrow, by up to 1.8 eV.", "r²SCAN+U can choose the wrong magnetic order, or give one to a crystal that really has none."], "values": {"refractive_index_at_long_wavelengths": 2.02, "electronic_permittivity": 4.08, "refractive_index_at_589_nm": 2.1, "refractive_index_at_589_nm_by_polarisation": {"across c": 2.09, "along c": 2.13}, "birefringence_at_long_wavelengths": 0.028, "birefringence_at_589_nm": 0.037, "abbe_number": null, "onset_of_direct_absorption_at_1_per_μm_eV": 2.79, "onset_above_band_gap_eV": 0.52, "onset_of_direct_absorption_at_10_per_μm_eV": 3.57, "direct_absorption_at_589_nm_per_μm": 0, "efficiency_of_an_ideal_solar_cell_0.5_μm_thick_by_direct_absorption_percent": 6.9}, "structure": {"cell": {"a": 6.028, "c": 7.037}, "sites": [["Ra", "3a", 0.3451, 0, "1/3"], ["Mn", "3b", 0.4015, 0, "5/6"], ["O", "6c", 0.1335, 0.6926, 0.9664]], "relaxed_in": "r²SCAN+U (U = 1.7 eV on Mn)", "starting_structure": "a guess, made by putting other elements into another crystal's structure, with its cell estimated from like compounds, by learned potentials and a fit to DFT's volumes"}, "ground_state": {"method": "r²SCAN+U", "program": "dft", "energy_above_hull_meV_per_atom": 0, "magnetic_order": "antiferromagnetic"}, "notes_on_the_results": {"notes": ["Every transition is moved up by 0.68 eV, which makes the least direct gap 2.47 eV, as in HSE06. The band gap in HSE06 is 2.27 eV, and without phonons nothing is absorbed between the two.", "The transition across r²SCAN+U's least direct gap is weak: its Kane energy 2|p|²/m is 0.09 eV, as a mean over polarisations (0.13 across c and 0.00 along c). That is summed over the 2 transitions within about 0.03 eV of the lowest. The first transition at that point whose mean Kane energy is 1 eV or more lies 2.33 eV higher.", "Direct absorption that is under 1 per μm, but can still matter in a thick piece, begins at the least direct gap of 2.47 eV.", "The polarisations' onsets lie close together: their spread, from where one reaches 1 per μm to where all do, is 0.05 eV.", "Up to 9 eV, the mean ε₂, smoothed by 0.1 eV, has peaks of 1.6 at 3.8 eV, 3.4 at 6.5 eV and 3.9 at 8.2 eV.", "The mean index rises by 0.0889 from 656 to 486 nm, for an Abbe number of 12.4, which doesn't count, since the crystal absorbs at or near those wavelengths.", "Sunlight (AM1.5G) offers 9.4 mA/cm² above the band gap of 2.27 eV, of which a film 500 nm thick on a mirror, with no reflection at its front, absorbs 3.8 by direct transitions. With only the radiative loss of a perfect absorber with that gap, a film's efficiency would be 6.9%."]}, "run_times": {"this_property": ["HSE06 single point with band energies (24 atoms, 9 k-points, bands at 1 k-point, spin-polarised): 28 s on 32 vCPUs (Intel Xeon).", "r²SCAN+U single point with independent-particle optics, 2 runs (24 atoms, 108 k-points, spin-polarised): 55 s (1 k-point for the optics, 98 empty bands) and 49 min (147 empty bands, k·p interpolation between the k-points) on 16 vCPUs (Intel Xeon).", "Together these used 14 vCPU-hours."]}}